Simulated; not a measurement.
{"formula": "Y5Pd2Au", "space_group": "I4/mcm", "property": "electric field gradients and quadrupole couplings", "method": {"name": "r²SCAN", "program": "our DFT code", "known_error": "These runs use our DFT code's usual PAW data, as the ground state did."}, "notes": ["The gradients are for atoms at rest. Vzz is the tensor's principal value of largest size. A coupling is the size of eQVzz/h, for the isotope's tabulated quadrupole moment Q (Stone, IAEA, INDC(NDS)-0833, 2021). A site's number counts its element's sites in the structure's order.", "Spin–orbit coupling is left out, which can move the gradients at and beside Au. In our tests it moved some heavy elements' by next to nothing, and Bi's in Bi₂Se₃ by over half.", "The gradients are those of the magnetic state, whose order, uneven filling of the orbitals or slight distortion can give a site a gradient or an asymmetry that the structure's symmetry forbids. Where it makes a site's atoms differ, the largest is given. An NQR line leaves out the hyperfine field of that order, which would split it."], "caution": "Some of these results are doubtful; see the notes after them.", "values": {"sites": {"Y1": {"Vzz_1e21_V_per_m2": 2.69, "asymmetry": 0.0}, "Y2": {"Vzz_1e21_V_per_m2": 2.97, "asymmetry": 0.66}, "Pd": {"Vzz_1e21_V_per_m2": -6.29, "asymmetry": 0.0, "isotope": "105Pd", "quadrupole_coupling_size_MHz": 100, "highest_NQR_line_MHz": 30.1}, "Au": {"Vzz_1e21_V_per_m2": 5.43, "asymmetry": 0.0, "Vzz_axis": "along c (towards a neighbouring Y)", "isotope": "197Au", "quadrupole_coupling_size_MHz": 71.9, "highest_NQR_line_MHz": 35.9}}}, "structure": {"cell": {"a": 7.736, "c": 13.31}, "sites": [["Y", "4c", 0, 0, 0], ["Y", "16l", 0.1624, 0.6624, 0.144], ["Pd", "8h", 0.3673, 0.8673, 0], ["Au", "4a", 0, 0, 0.25]], "relaxed_in": "r²SCAN", "starting_structure": "a calculated one from the Alexandria database"}, "ground_state": {"method": "r²SCAN", "program": "our DFT code", "energy_above_hull_meV_per_atom": 37, "magnetic_order": "ferromagnetic", "kind_of_order_is_decided_in_this_method": false}, "notes_on_the_results": {"notes": ["By Löwdin's projections in our DFT code, Au's d orbitals hold 9.57 electrons, and dxy + dx²−y² − (dxz + dyz)/2 − dz² is −0.01, with z along the axis of Vzz. These counts move charge from anions to cations, so they compare only between sites with like neighbours, and to about 0.03 electron. A positive imbalance makes Vzz more positive, but uneven p orbitals, which aren't counted, often outweigh it.", "The gradient at Pd is what is left of large parts that cancel. In our repeats of gradients over 0.3 × 10²¹ V/m² that passed our other checks, our DFT code's and VASP's sizes differed by over a quarter at 3 of 36 sites of Pd.", "The gradient at Au is less sure than the known error says. Those of linear gold(I) were 11 to 38% too small, and those of square-planar gold(III) up to 1.9 mm/s off, most of all where the measured one is near zero.", "At Y1, Y2 and Pd, a coarser mesh of k-points may change the gradient by up to a quarter, or by 0.04 × 10²¹ V/m² where it is small.", "The remaining notes are on the crystal's structure and ground state.", "The magnetic order is undecided, since the lowest states are too close to rank with confidence. DFT often gives a metal weak moments that the real one lacks, so this one's may not be real."]}, "run_times": {"this_property": ["Our DFT code, r²SCAN single point with electric field gradients (16 atoms, 600 k-points, spin-polarised): 3.1 min on 16 vCPUs (Intel Xeon).", "Our DFT code, r²SCAN single point with electric field gradients on a coarser k-mesh as a check (16 atoms, 245 k-points, spin-polarised): 5.4 min on 4 vCPUs (Intel Xeon).", "Our DFT code, r²SCAN single point (16 atoms, 245 k-points, spin-polarised): 55 s on 16 vCPUs (AMD EPYC).", "Together these used 86 vCPU-minutes."]}}